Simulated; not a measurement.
{"subject": "Si with Ga on 0.781% of the Si sites (3.9×10²⁰ cm⁻³)", "series": ["Dopants on 0.781% of the Si sites of Si (3.9×10²⁰ cm⁻³)", "Ga in Si"], "host": {"name": "Si", "space_group": "Fd-3m", "conventional_vectors_ang": {"a": [5.444, 0.0, 0.0], "b": [0.0, 5.444, 0.0], "c": [0.0, 0.0, 5.444]}, "about": "Its lattice was relaxed beforehand in our DFT code, with r²SCAN.", "conduction_edge_at": "0.83 of the way from Γ to X", "valence_edge_at": "Γ"}, "cell": {"about": "One neutral dopant in a periodic cell with the undoped lattice, so the dopants form an ordered array, all of them substitutional, with no pairs, clusters or compensating defects. It doesn't show whether so much can be dissolved, or how much of it would be active in a real sample. In particular, one neutral dopant can't form a negative DX centre by taking another's electron.", "formula": "Si127Ga", "nearest_dopants_apart_ang": 15.4, "vectors_ang": [[0.0, 10.889, 10.889], [10.889, 0.0, 10.889], [10.889, 10.889, 0.0]]}, "structure": {"method": "r²SCAN in VASP 6.6.1 (our patched build), on a k-mesh of 3×3×3, through Γ, with our own optimiser. PBEsol first relaxed 6 starts with no symmetry in a cell of 64 atoms: the dopant on its site, with its neighbours moved out or in, with a bond broken in either of two ways, and shaken. r²SCAN then relaxed the lowest few there, each with the symmetry that it nearly had, and the best once more with no symmetry and a bond stretched. The lowest, and up to three others that might be lower at this concentration, were then relaxed in this cell. A form with less symmetry is taken only if it's lower by about 0.03 eV. In r²SCAN, a dopant whose valence differs from the replaced atom's began with a moment, and unless one is given lost it, or was lower without it. A hybrid's own relaxation, which wasn't run, might trap a carrier that this leaves free.", "site": "Si site, beside 4 Si", "point_group": "-43m", "keeps_the_site's_symmetry": true, "dopant's_move_ang": 0.0, "bonds_ang": ["Si 2.380", "Si 2.380", "Si 2.380", "Si 2.380"], "the_replaced_atom's_bonds_ang": ["Si 2.357", "Si 2.357", "Si 2.357", "Si 2.357"], "atoms_near_the_dopant_ang": ["Ga 0.000 0.000 0.000", "Si -1.374 1.374 1.374", "Si 1.374 -1.374 1.374", "Si -1.374 -1.374 -1.374", "Si 1.374 1.374 -1.374", "Si 2.724 2.724 -0.013", "Si -2.724 -2.724 -0.013", "Si 2.724 -0.013 2.724", "Si 0.013 -2.724 2.724", "Si -2.724 -0.013 -2.724", "Si 0.013 2.724 -2.724", "Si -0.013 2.724 2.724", "Si -2.724 0.013 2.724", "Si -2.724 2.724 0.013", "Si -0.013 -2.724 -2.724", "Si 2.724 0.013 -2.724", "Si 2.724 -2.724 0.013"]}, "lattice_strain": {"method": "r²SCAN in VASP 6.6.1 (our patched build): the doped cell's stress, less the undoped cell's and corrected for the plane waves' cutoff and the forces left on its atoms, over the host's stiffness. This is the strain that would free the cell, to first order, averaged over the dopant's orientations. It includes the free carriers' own effect. The bands below are at the undoped lattice, and the gap's further change is the undoped host's under this strain, in r²SCAN.", "known_error": "Against measured lattices, for 17 dopants in Si, Ge, diamond, GaAs, GaSb and two oxides, the median error in the strain over the dopants' density was 0.25 Å³, or 9%, with every sign right, which passed our check. In those oxides, Nb's in SrTiO₃ was 1% too large, and Sn's in In₂O₃ 37% too small. It has no layered host.", "mean_linear_strain_percent": 0.036, "linear_strain_over_the_dopants'_density_ang3": 0.93, "gap's_further_change_eV": 0.002}, "bands": {"method": "Each method is a self-consistent run in VASP 6.6.1 (our patched build) on the structure above, with a Gaussian smearing of 0.08 eV and no spin–orbit coupling. Our own script unfolds its orbitals by projecting them on the host's Bloch states. A doped cell's band edge is where most of the weight of the host's edge state has gone, so the dopant's own states may lie in the gap beyond it. Where the dopant splits degenerate states, an edge or valley is the mean of those that fold onto one k-point of the cell. Changes are from the same cell with no dopant, and an edge's own shift is against the mean potential at the cores of the host's atoms beyond the dopant's neighbours. A share on an atom is that of the weight within all the atoms' spheres. Carriers count as free where over half of their orbital (or 35%, if that gives a whole number of them) lies on the host's few states nearest the edge, or nearly all on its nearest dozen, and the edge itself holds some. Two filled orbitals that share one such state evenly count as one. The plane waves reach 430 eV, with the PAW files Ga_d_GW and Si_GW. The undoped host's Fermi surface for that many carriers comes from fine k-meshes of its primitive cell, in the same method, at 0 K, and gives the rigid bands' values. The unfolded band's shift and slope at 4 pairs of k-points then give the values with the dopant, and those with the same carriers in a uniform background in its place. Those points lie away from the array's Bragg planes, on HSE06's surface for the nearest of 0.5, 1, 2 or 3 carriers in the cell. An ordered array also slows an orbital just by mixing in the host's states that it folds nearby, as a random alloy wouldn't. So the slope is divided by that which the same mixture of up to 14 of the nearest would have in the rigid bands. The Fermi level and the edges keep the array's repulsion between those states, except among nearly level ones, whose mean is taken. The optical mass is ne²/ε₀ωp², with ωp unscreened, so a measured plasma edge lies lower by about √ε∞. It has no enhancement by phonons. None of these functionals has the carriers' dynamical screening, which narrows a real doped crystal's gap, and only the hybrid has part of their exchange. The array folds host states near the valence edge onto each other, and the dopant's self-consistent potential mixes them. The scattering potential is the root-mean-square matrix element between those that first become nearly level, about 0.23 eV from the edge and 0.50 Å⁻¹ apart, times the cell's volume. Where a second band is nearly level at the same wavevector, the mean includes the element with it too, which may be zero by symmetry. In the Born approximation the rate of scattering between them goes as its square. It isn't a mobility, and says nothing of scattering between other states. It's left out where the dopant mixes them strongly with further levels.", "known_error": "The masses missed our check against measured plasma energies: for 10 pairs of host and dopant, HSE06's median error was 32%, and the meta-GGAs' 19 to 34%. In HSE06, Mo in In₂O₃ got no mass, and counts as a miss. P in Ge was within 1%, Sn in In₂O₃ about 10% too light, C in GaAs 45% too heavy, and Nb in SrTiO₃ 65% too light. Two labs' masses for Al in ZnO themselves differ by a factor of 1.8. The rise of the absorption edge, or of the Fermi level over the valence edge, missed our check: for 10 donors in oxides and GaN, HSE06's was always above the measured one, by a median of 0.24 eV, or 82%, and the meta-GGAs' by 0.23 to 0.29 eV. It had the right order in 39 of the 41 pairs of one lab's samples that differ by over 0.05 eV. The gap's narrowing by carriers missed our check: for Si in β-Ga₂O₃ and Zn in GaAs, HSE06 gave only about 12% of that inferred from measurements, and the meta-GGAs about 5%. In our tests on F in ZnO and Al in Si, a cutoff of 620 eV with finer grids moved the meta-GGAs' change of gap, Fermi level and mass by at most 1%. For Al in 54 atoms of Si, a finer k-mesh moved HSE06's by 3%, 1% and under 1%. The array's shape matters. For 147 dopants in two shapes of cell, scaled to one concentration, r²SCAN's change of gap differed by a median of 0.012 eV (28% of it), and for one in ten by over 0.04 eV, or more than its own size. Between two shapes of cell, for 120 donors and acceptors in r²SCAN, the dopant's effect on the Fermi level differed by a median of 0.006 eV (2% of its depth), and for one in ten by over 0.04 eV (9%). Its effect on the mass differed by under 4% of the mass for nine in ten.", "r²SCAN, a meta-GGA": {"k_mesh": "5×5×5, through Γ", "spin": "It was run without spin.", "outcome": "Each dopant gives 1 free hole to the host's valence band, or 3.9×10²⁰ cm⁻³.", "undoped_gap_eV": 0.779, "gap_change_eV": -0.055, "conduction_edge": {"shift_eV": 0.03, "weight_kept_percent": 99, "on_the_dopant_percent": 0.6}, "valence_edge": {"shift_eV": 0.084, "weight_kept_percent": 93, "on_the_dopant_percent": 4.1}, "free_holes": {"with_the_dopant": {"fermi_level_below_the_valence_edge_eV": 0.161, "fermi_level_below_the_conduction_edge_eV": 0.885, "optical_mass_in_electron_masses": 0.347, "unscreened_plasma_energy_eV": 1.24}, "undoped_in_a_uniform_background": {"gap_change_eV": 0.008, "fermi_level_below_the_valence_edge_eV": 0.164, "optical_mass_in_electron_masses": 0.336, "unscreened_plasma_energy_eV": 1.26}, "undoped_with_rigid_bands": {"fermi_level_below_the_valence_edge_eV": 0.164, "optical_mass_in_electron_masses": 0.336, "unscreened_plasma_energy_eV": 1.26, "states_at_the_fermi_level_per_eV_cm3": 3.6e+21}, "rigid_bands'_change_with_spin_orbit_coupling": {"fermi_level's_depth_eV": 0.015, "optical_mass_percent": 3}}, "band_at_the_fermi_surface": {"slope_over_the_undoped_band's": 0.97, "at_each_pair_of_k_points": [0.97, 0.97, 0.97, 0.97], "with_only_the_seven_nearest_put_down_to_the_array": 0.97, "with_the_array's_own_slowing": 0.92, "weight_kept_percent": 90, "on_the_dopant_percent": 4.6, "mostly_in_its_shell": "p", "on_the_replaced_atom_when_undoped_percent": 0.8}, "scattering_potential_for_holes_eV_ang3": 51.0}, "TASK, a meta-GGA made for band gaps": {"k_mesh": "5×5×5, through Γ", "spin": "It was run without spin.", "outcome": "Each dopant gives 1 free hole to the host's valence band, or 3.9×10²⁰ cm⁻³.", "undoped_gap_eV": 1.024, "gap_change_eV": -0.058, "conduction_edge": {"shift_eV": 0.032, "weight_kept_percent": 99, "on_the_dopant_percent": 0.6}, "valence_edge": {"shift_eV": 0.09, "weight_kept_percent": 94, "on_the_dopant_percent": 3.9}, "free_holes": {"with_the_dopant": {"fermi_level_below_the_valence_edge_eV": 0.183, "fermi_level_below_the_conduction_edge_eV": 1.149, "optical_mass_in_electron_masses": 0.316, "unscreened_plasma_energy_eV": 1.3}, "undoped_in_a_uniform_background": {"gap_change_eV": 0.009, "fermi_level_below_the_valence_edge_eV": 0.187, "optical_mass_in_electron_masses": 0.307, "unscreened_plasma_energy_eV": 1.32}, "undoped_with_rigid_bands": {"fermi_level_below_the_valence_edge_eV": 0.187, "optical_mass_in_electron_masses": 0.306, "unscreened_plasma_energy_eV": 1.32, "states_at_the_fermi_level_per_eV_cm3": 3.2e+21}}, "band_at_the_fermi_surface": {"slope_over_the_undoped_band's": 0.97, "at_each_pair_of_k_points": [0.97, 0.97, 0.97, 0.97], "with_only_the_seven_nearest_put_down_to_the_array": 0.97, "with_the_array's_own_slowing": 0.93, "weight_kept_percent": 91, "on_the_dopant_percent": 4.4, "mostly_in_its_shell": "p", "on_the_replaced_atom_when_undoped_percent": 0.8}, "scattering_potential_for_holes_eV_ang3": 50.0}, "LAK, a meta-GGA made for gaps and bonding": {"k_mesh": "5×5×5, through Γ", "spin": "It was run without spin.", "outcome": "Each dopant gives 1 free hole to the host's valence band, or 3.9×10²⁰ cm⁻³.", "undoped_gap_eV": 1.136, "gap_change_eV": -0.062, "conduction_edge": {"shift_eV": 0.03, "weight_kept_percent": 99, "on_the_dopant_percent": 0.5}, "valence_edge": {"shift_eV": 0.093, "weight_kept_percent": 91, "on_the_dopant_percent": 4.6, "split_between": [{"shift_eV": -0.475, "weight_percent": 8}, {"shift_eV": 0.093, "weight_percent": 91}]}, "free_holes": {"with_the_dopant": {"fermi_level_below_the_valence_edge_eV": 0.157, "fermi_level_below_the_conduction_edge_eV": 1.23, "optical_mass_in_electron_masses": 0.369, "unscreened_plasma_energy_eV": 1.2}, "undoped_in_a_uniform_background": {"gap_change_eV": 0.008, "fermi_level_below_the_valence_edge_eV": 0.163, "optical_mass_in_electron_masses": 0.353, "unscreened_plasma_energy_eV": 1.23}, "undoped_with_rigid_bands": {"fermi_level_below_the_valence_edge_eV": 0.163, "optical_mass_in_electron_masses": 0.352, "unscreened_plasma_energy_eV": 1.23, "states_at_the_fermi_level_per_eV_cm3": 3.7e+21}}, "band_at_the_fermi_surface": {"slope_over_the_undoped_band's": 0.95, "at_each_pair_of_k_points": [0.96, 0.95, 0.96, 0.95], "with_only_the_seven_nearest_put_down_to_the_array": 0.96, "with_the_array's_own_slowing": 0.9, "weight_kept_percent": 87, "on_the_dopant_percent": 5.3, "mostly_in_its_shell": "p", "on_the_replaced_atom_when_undoped_percent": 0.8}, "scattering_potential_for_holes_eV_ang3": 53.0}, "no_result": {"HSE06": "It wasn't run in this cell."}, "agreement": "The methods agree on the number of free carriers. At the undoped lattice the gap narrows in r²SCAN, TASK and LAK. Against the rigid bands', the optical mass changes by no more than 8% in r²SCAN, TASK and LAK."}, "run_times": ["PBEsol relaxation of a doped cell in VASP, 6 runs (64 atoms): 161 to 376 s each on 8 vCPUs (AMD EPYC, Intel Xeon).", "r²SCAN relaxation of a doped cell in VASP (64 atoms): 581 s on 16 vCPUs (AMD EPYC).", "r²SCAN relaxation of a doped cell in VASP, 2 runs (64 to 128 atoms): 1,424 to 1,816 s each on 32 vCPUs (AMD EPYC).", "r²SCAN bands of the doped cell in VASP (128 atoms): 2,233 s on 32 vCPUs (AMD EPYC).", "r²SCAN stress of the doped cell in VASP (128 atoms): 2,091 s on 32 vCPUs (AMD EPYC).", "r²SCAN stress of the undoped cell in VASP (128 atoms): 3,089 s on 32 vCPUs (AMD EPYC).", "r²SCAN bands of the undoped cell in VASP (128 atoms): 2,091 s on 32 vCPUs (Intel Xeon).", "r²SCAN bands of the undoped cell with carriers in a uniform background in VASP (128 atoms): 2,690 s on 32 vCPUs (AMD EPYC).", "TASK bands of the doped cell in VASP (128 atoms): 2,040 s on 32 vCPUs (AMD EPYC).", "TASK bands of the undoped cell in VASP (128 atoms): 2,351 s on 32 vCPUs (AMD EPYC).", "TASK bands of the undoped cell with carriers in a uniform background in VASP (128 atoms): 2,570 s on 32 vCPUs (AMD EPYC).", "LAK bands of the doped cell in VASP (128 atoms): 1,840 s on 32 vCPUs (AMD EPYC).", "LAK bands of the undoped cell in VASP (128 atoms): 2,352 s on 32 vCPUs (AMD EPYC).", "LAK bands of the undoped cell with carriers in a uniform background in VASP (128 atoms): 2,192 s on 32 vCPUs (Intel Xeon)."]}